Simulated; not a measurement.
{"material": "MoIr₃ on O-terminated diamond(001)", "family": "contacts to diamond", "design": {"semiconductor": "diamond", "face": "(001)", "contact": "MoIr3", "termination": "O"}, "name": "MoIr₃ on O-terminated diamond(001)", "semiconductor": "diamond", "semiconductor_face": "(001)", "contact": "MoIr3", "contact_structure": "relaxed from COD 1523680", "contact_space_group": "P6_3/mmc", "spin": "none, so any magnetic order is left out", "terminating_element": "O", "segregated_element": null, "method": "Periodic cells of alternating semiconductor and contact, each with two interfaces and its own orientation of the contact, which takes the strain. The learned potential PET-MAD chose each cell's endings and arrangement. Our DFT code then relaxed all but the semiconductor's middle in r²SCAN (PAW, 480 eV). A barrier joins r²SCAN's Fermi level to the bulk's HSE06 band edges through the electrostatic potential in that middle, with spin–orbit coupling in the valence edge. It and the interface energy are means of the cell's two interfaces. The interface energy is against the bulk semiconductor and the strained contact, whose strain energy is the learned potential's, at the chemical potentials given, which are in the middle of any range that is left free, and against the pure element for any added atoms. That with no reservoir has each cell at the potentials that favour it least, of those that the two crystals allow. A relaxation has settled once its forces are under 0.12 eV/Å and the next step promises under 0.03 eV, or once they are under 0.35 eV/Å and two steps have gained under 0.03 eV.", "check_against_measurements": {"summary": "This method failed its comparison with measurements on such contacts. Against published hole barriers of 38 contacts on bare or terminated diamond, it was 0.62 eV off (root mean square), and 0.31 eV too high on average. The difference between two contacts or terminations was 0.66 eV off, which ties with the 0.67 eV of predicting none. Compounds and interface energies are unchecked. That comparison came before terminated faces were made to keep their order, and a rerun of most of those cases was no better. The calculated gap is 5.30 eV, against a measured 5.47 (as quoted by Baumann and Nemanich, Journal of Applied Physics 83, 2072, 1998). So these values are this method's, and aren't known to be a real contact's.", "properties": {}}, "notes": ["every interface is clean and at 0 K; the search lets the outer 3 to 4 Å of each crystal mix, which for a reactive metal can take up most or all of the contact, as that may be only 11 Å thick", "the search is short and can miss the lowest arrangement, and the barriers have no image lowering or band bending", "the k-mesh is shifted to leave out the zone's centre, so states at a band's very edge aren't sampled; a negative barrier means that the Fermi level lies in the band, and its size is rough", "VASP supplied the band edges' small steps from the k-mesh to the true extrema, and the spin–orbit shift", "each face has one terminating atom for each of its outer atoms, and the search favoured arrangements that keep that layer on it under the contact"], "electron_barrier_eV": 3.32, "hole_barrier_eV": 1.97, "hse06_band_gap_eV": 5.3, "interface_energy_J_per_m2": 0.4, "interface_energy_with_no_reservoir_J_per_m2": 0.4, "values_are": "means over the cells", "cells_without_a_result": 0, "barrier_standard_error_eV": 0.37, "barrier_standard_error_is": "from the 0.52 eV by which such a contact's cells usually scatter", "chemical_potentials_against_the_elements_eV": {"C": 0.0, "Mo": -0.72, "Ir": -0.24}, "cells": [{"contact_face": "(20-21)", "contact_strains_percent": [4.8, -0.9], "area_angstrom2": 57.1, "formula": "C189Ir42Mo14O18", "electron_barrier_eV": 3.37, "hole_barrier_eV": 1.93, "interface_energy_J_per_m2": 0.51, "rough_electron_barriers_at_the_semiconductors_upper_and_lower_faces_from_the_field_in_its_middle_eV": [3.27, 3.47], "k_mesh": [6, 4, 1], "largest_force_eV_per_angstrom": 0.27, "relaxation_settled": true, "thickest_mixed_layer_angstrom": 0.0, "contact_atoms": 56, "contact_atoms_over_3.6_angstrom_from_the_semiconductors": 41, "structure_from_the_learned_potential": {"lattice_angstrom": [[2.518, 5.035, 0.0], [-10.071, 2.518, 0.0], [-3.518, -1.06, 36.248]], "species": ["Ir", "Ir", "Mo", "Ir", "Mo", "Ir", "Ir", "Ir", "Ir", "Ir", "Ir", "Ir", "Ir", "Mo", "Ir", "Mo", "O", "O", "O", "O", "O", "O", "O", "O", "O", "C", "C", "C", "C", "C", "C", "C", "C", "C", "C", "C", "C", "C", "C", "C", "C", "C", "C", "C", "C", "C", "C", "C", "C", "C", "C", "C", "C", "C", "C", "C", "C", "C", "C", "C", "C", "C", "C", "C", "C", "C", "C", "C", "C", "C", "C", "C", "C", "C", "C", "C", "C", "C", "C", "C", "C", "C", "C", "C", "C", "C", "C", "C", "C", "C", "C", "C", "C", "C", "C", "C", "C", "C", "C", "C", "C", "C", "C", "C", "C", "C", "C", "C", "C", "C", "C", "C", "C", "C", "C", "C", "C", "C", "C", "C", "C", "C", "C", "C", "C", "C", "C", "C", "C", "C", "C", "C", "C", "C", "C", "C", "C", "C", "C", "C", "C", "C", "C", "C", "C", "C", "C", "C", "C", "C", "C", "C", "C", "C", "C", "C", "C", "C", "C", "C", "C", "C", "C", "C", "C", "C", "C", "C", "C", "C", "C", "C", "C", "C", "C", "C", "C", "C", "C", "C", "C", "C", "C", "C", "C", "C", "C", "C", "C", "C", "C", "C", "C", "C", "C", "C", "C", "C", "C", "C", "C", "C", "C", "C", "C", "C", "C", "C", "C", "C", "C", "C", "C", "C", "O", "O", "O", "O", "O", "O", "O", "O", "O", "Ir", "Mo", "Ir", "Ir", "Mo", "Ir", "Ir", "Ir", "Ir", "Ir", "Mo", "Ir", "Ir", "Ir", "Mo", "Ir", "Ir", "Ir", "Ir", "Mo", "Ir", "Mo", "Ir", "Ir", "Ir", "Ir", "Ir", "Mo", "Ir", "Mo", "Ir", "Ir", "Ir", "Ir", "Ir", "Mo", "Ir", "Mo", "Ir", "Ir"], "cartesian_positions_angstrom": [[-8.827, 3.436, -15.18], [-2.458, 4.695, -15.128], [-7.526, 5.939, -15.054], [-3.745, 2.188, -15.115], [-6.428, 2.108, -14.776], [-5.124, 4.618, -14.776], [-0.133, 3.362, -14.673], [-1.477, 0.801, -14.552], [-7.186, 4.116, -13.154], [-5.926, 6.717, -13.136], [-2.256, 3.056, -13.071], [-3.575, 5.386, -12.83], [-4.861, 2.773, -12.832], [0.349, 1.488, -12.765], [1.547, 3.941, -12.633], [-0.852, 5.309, -12.544], [-0.113, 3.836, -11.123], [-2.447, 1.132, -11.07], [0.101, 1.31, -10.948], [-7.418, 6.121, -10.953], [-2.475, 5.585, -10.866], [-2.576, 3.245, -10.844], [-5.045, 2.76, -10.573], [-7.564, 2.418, -10.503], [-5.056, 5.071, -10.506], [-5.029, 1.387, -9.849], [-0.016, 4.196, -9.776], [-2.507, 0.791, -9.759], [-5.041, 3.868, -9.729], [-2.515, 3.712, -9.736], [-7.538, 6.687, -9.725], [0.032, 0.804, -9.704], [-7.558, 3.561, -9.692], [-5.05, 6.263, -9.689], [-3.778, 1.247, -8.936], [-1.256, 3.827, -8.924], [-1.247, 1.158, -8.918], [1.25, 3.839, -8.926], [-8.791, 3.72, -8.904], [-6.312, 3.798, -8.896], [-3.765, 6.318, -8.889], [-3.771, 3.814, -8.88], [-6.306, 6.323, -8.841], [-1.252, 2.491, -8.075], [1.247, 2.515, -8.078], [-3.758, 2.51, -8.026], [-6.334, 5.044, -7.998], [-1.303, 5.046, -7.99], [-3.755, 5.052, -7.992], [-6.279, 2.516, -7.985], [1.258, 5.021, -7.945], [-8.782, 2.499, -7.927], [-0.002, 2.507, -7.168], [-2.511, 2.509, -7.142], [-7.578, 5.036, -7.126], [-5.037, 5.038, -7.118], [-5.022, 2.512, -7.117], [-0.013, 5.033, -7.103], [-2.52, 5.034, -7.094], [0.002, -0.008, -7.076], [-7.535, 2.517, -7.081], [-2.516, 3.765, -6.233], [-5.03, 3.773, -6.233], [-0.009, 3.762, -6.241], [-2.518, 1.256, -6.23], [-0.0, 1.263, -6.23], [-7.553, 3.779, -6.215], [-5.029, 6.288, -6.213], [-7.558, 6.283, -6.212], [-5.032, 1.255, -6.219], [-1.261, 3.766, -5.346], [-3.774, 3.767, -5.344], [-1.258, 1.263, -5.339], [-8.817, 3.779, -5.332], [1.252, 3.77, -5.34], [-6.288, 3.781, -5.334], [-3.77, 6.29, -5.326], [-3.775, 1.256, -5.335], [-6.294, 6.287, -5.329], [-1.26, 2.517, -4.447], [1.257, 5.033, -4.451], [-3.778, 2.513, -4.45], [-3.772, 5.025, -4.448], [-1.258, 5.027, -4.449], [-6.294, 2.518, -4.446], [1.257, 2.518, -4.446], [-8.813, 2.514, -4.445], [-6.292, 5.033, -4.442], [-7.553, 2.518, -3.561], [-7.553, 5.036, -3.561], [-5.036, 2.518, -3.561], [-5.036, 5.036, -3.561], [-2.518, 2.518, -3.561], [-2.518, 5.036, -3.561], [0.0, 0.0, -3.561], [0.0, 2.518, -3.561], [0.0, 5.036, -3.561], [-7.553, 3.777, -2.67], [-7.553, 6.294, -2.67], [-5.036, 3.777, -2.67], [-5.036, 6.294, -2.67], [-2.518, 3.777, -2.67], [-5.036, 1.259, -2.67], [0.0, 1.259, -2.67], [0.0, 3.777, -2.67], [-2.518, 1.259, -2.67], [-3.777, 6.294, -1.78], [-6.294, 3.777, -1.78], [-3.777, 1.259, -1.78], [-3.777, 3.777, -1.78], [-1.259, 1.259, -1.78], [-1.259, 3.777, -1.78], [-6.294, 6.294, -1.78], [-8.812, 3.777, -1.78], [1.259, 3.777, -1.78], [-6.294, 2.518, -0.89], [-6.294, 5.036, -0.89], [-3.777, 2.518, -0.89], [-3.777, 5.036, -0.89], [-1.259, 2.518, -0.89], [-1.259, 5.036, -0.89], [-8.812, 2.518, -0.89], [1.259, 2.518, -0.89], [1.259, 5.036, -0.89], [-2.518, 5.036, 0.0], [-5.036, 2.518, 0.0], [0.0, 5.036, 0.0], [-2.518, 2.518, 0.0], [0.0, 0.0, 0.0], [0.0, 2.518, 0.0], [-5.036, 5.036, 0.0], [-7.553, 2.518, 0.0], [-7.553, 5.036, 0.0], [-2.518, 6.294, 0.89], [-5.036, 3.777, 0.89], [-2.518, 1.259, 0.89], [-2.518, 3.777, 0.89], [0.0, 1.259, 0.89], [0.0, 3.777, 0.89], [-5.036, 6.294, 0.89], [-7.553, 3.777, 0.89], [-7.553, 6.294, 0.89], [-1.259, 3.777, 1.78], [-3.777, 1.259, 1.78], [1.259, 3.777, 1.78], [-1.259, 1.259, 1.78], [-6.294, 6.294, 1.78], [-8.812, 3.777, 1.78], [-3.777, 3.777, 1.78], [-3.777, 6.294, 1.78], [-6.294, 3.777, 1.78], [-1.259, 5.036, 2.67], [-3.777, 2.518, 2.67], [1.259, 5.036, 2.67], [-1.259, 2.518, 2.67], [-8.812, 2.518, 2.67], [1.259, 2.518, 2.67], [-3.777, 5.036, 2.67], [-6.294, 2.518, 2.67], [-6.294, 5.036, 2.67], [0.0, 2.518, 3.561], [0.0, 5.036, 3.561], [-7.553, 5.036, 3.561], [0.0, 0.0, 3.561], [-5.036, 5.036, 3.561], [-7.553, 2.518, 3.561], [-2.518, 2.518, 3.561], [-2.518, 5.036, 3.561], [-5.036, 2.518, 3.561], [-5.038, 6.295, 4.434], [-5.036, 3.781, 4.436], [-2.521, 1.256, 4.452], [-2.523, 6.29, 4.436], [-2.517, 3.77, 4.444], [-7.558, 3.788, 4.449], [0.005, 3.766, 4.465], [-7.56, 6.307, 4.469], [0.0, 1.25, 4.475], [-3.785, 6.277, 5.306], [-6.297, 3.79, 5.307], [-3.779, 3.77, 5.323], [-3.784, 1.268, 5.321], [-1.26, 3.763, 5.327], [-6.288, 6.32, 5.334], [-1.27, 1.232, 5.358], [-8.804, 3.794, 5.38], [1.257, 3.782, 5.395], [-6.292, 2.507, 6.147], [-1.267, 5.054, 6.182], [-6.282, 5.076, 6.199], [-3.791, 4.993, 6.212], [-1.281, 2.466, 6.215], [-3.795, 2.542, 6.237], [-8.783, 2.546, 6.26], [1.236, 5.015, 6.315], [1.268, 2.538, 6.312], [-2.515, 5.022, 7.044], [-5.097, 2.533, 7.061], [-5.045, 5.022, 7.097], [-7.47, 2.548, 7.102], [-2.53, 2.52, 7.119], [-0.084, 2.53, 7.174], [-10.041, 2.524, 7.18], [-0.095, 5.036, 7.18], [-7.469, 5.034, 7.198], [-2.571, 6.292, 7.861], [-2.185, 3.796, 7.919], [-4.904, 6.295, 7.915], [-5.492, 3.756, 7.963], [-7.058, 3.774, 7.973], [0.11, 1.276, 7.988], [-0.551, 3.772, 8.002], [-2.721, 1.279, 8.044], [-7.425, 6.308, 8.083], [-3.71, 6.238, 8.684], [-3.995, 1.291, 8.705], [-5.927, 6.346, 8.812], [0.64, 1.316, 9.076], [-8.161, 6.331, 9.118], [-1.868, 1.261, 9.116], [-2.701, 3.791, 9.184], [-5.113, 3.728, 9.297], [-0.355, 3.673, 9.37], [-6.702, 3.898, 10.575], [-1.703, 2.747, 10.661], [-0.112, 5.139, 10.812], [-5.439, 6.448, 10.879], [-8.019, 6.276, 11.136], [-9.257, 3.749, 11.154], [-3.006, 5.09, 11.188], [-4.291, 2.591, 11.218], [0.014, 3.336, 12.787], [-1.223, 0.842, 12.86], [-5.044, 4.613, 12.778], [-6.321, 2.067, 12.822], [-7.683, 4.488, 13.131], [-2.646, 3.257, 13.162], [-1.386, 5.821, 13.098], [-6.44, 7.064, 13.216], [0.405, 1.545, 14.927], [-3.372, 5.31, 14.894], [-4.634, 2.786, 14.916], [1.643, 4.054, 14.922], [-1.011, 3.951, 15.246], [-7.293, 2.706, 15.279], [-2.269, 1.459, 15.263], [-6.043, 5.204, 15.254], [-3.002, 3.506, 16.98], [-6.771, 7.256, 16.985], [-8.024, 4.751, 16.993], [-1.733, 5.998, 16.985], [-4.402, 5.916, 17.326], [-0.639, 2.171, 17.332], [-5.657, 3.402, 17.343], [0.628, 4.66, 17.339], [-6.391, 5.451, 19.057], [-2.622, 1.678, 19.08], [-1.376, 4.206, 19.1], [-7.627, 2.914, 19.09], [-0.244, 0.338, 19.383], [-4.019, 4.118, 19.418], [0.993, 2.83, 19.39], [-5.268, 1.578, 19.432]]}, "structure_relaxed_in_r2scan": {"lattice_angstrom": [[2.518, 5.035, 0.0], [-10.071, 2.518, 0.0], [-3.439, -1.135, 36.106]], "species": ["Ir", "Ir", "Mo", "Ir", "Mo", "Ir", "Ir", "Ir", "Ir", "Ir", "Ir", "Ir", "Ir", "Mo", "Ir", "Mo", "O", "O", "O", "O", "O", "O", "O", "O", "O", "C", "C", "C", "C", "C", "C", "C", "C", "C", "C", "C", "C", "C", "C", "C", "C", "C", "C", "C", "C", "C", "C", "C", "C", "C", "C", "C", "C", "C", "C", "C", "C", "C", "C", "C", "C", "C", "C", "C", "C", "C", "C", "C", "C", "C", "C", "C", "C", "C", "C", "C", "C", "C", "C", "C", "C", "C", "C", "C", "C", "C", "C", "C", "C", "C", "C", "C", "C", "C", "C", "C", "C", "C", "C", "C", "C", "C", "C", "C", "C", "C", "C", "C", "C", "C", "C", "C", "C", "C", "C", "C", "C", "C", "C", "C", "C", "C", "C", "C", "C", "C", "C", "C", "C", "C", "C", "C", "C", "C", "C", "C", "C", "C", "C", "C", "C", "C", "C", "C", "C", "C", "C", "C", "C", "C", "C", "C", "C", "C", "C", "C", "C", "C", "C", "C", "C", "C", "C", "C", "C", "C", "C", "C", "C", "C", "C", "C", "C", "C", "C", "C", "C", "C", "C", "C", "C", "C", "C", "C", "C", "C", "C", "C", "C", "C", "C", "C", "C", "C", "C", "C", "C", "C", "C", "C", "C", "C", "C", "C", "C", "C", "C", "C", "C", "C", "C", "C", "C", "C", "O", "O", "O", "O", "O", "O", "O", "O", "O", "Ir", "Mo", "Ir", "Ir", "Mo", "Ir", "Ir", "Ir", "Ir", "Ir", "Mo", "Ir", "Ir", "Ir", "Mo", "Ir", "Ir", "Ir", "Ir", "Mo", "Ir", "Mo", "Ir", "Ir", "Ir", "Ir", "Ir", "Mo", "Ir", "Mo", "Ir", "Ir", "Ir", "Ir", "Ir", "Mo", "Ir", "Mo", "Ir", "Ir"], "cartesian_positions_angstrom": [[-8.879, 3.511, -15.114], [-2.506, 4.742, -15.095], [-7.586, 6.001, -15.002], [-3.797, 2.183, -15.088], [-6.513, 2.164, -14.678], [-5.158, 4.602, -14.721], [-0.158, 3.394, -14.677], [-1.486, 0.86, -14.549], [-7.237, 4.153, -13.064], [-6.014, 6.803, -13.078], [-2.274, 3.106, -13.076], [-3.598, 5.401, -12.82], [-4.88, 2.793, -12.808], [0.277, 1.576, -12.728], [1.487, 3.892, -12.58], [-0.96, 5.423, -12.553], [-0.124, 3.859, -11.137], [-2.484, 1.136, -11.07], [0.015, 1.314, -10.946], [-7.407, 6.186, -10.978], [-2.486, 5.605, -10.889], [-2.57, 3.252, -10.851], [-5.032, 2.754, -10.579], [-7.572, 2.362, -10.536], [-5.053, 5.065, -10.5], [-5.029, 1.395, -9.858], [-0.018, 4.2, -9.793], [-2.518, 0.806, -9.766], [-5.046, 3.866, -9.727], [-2.529, 3.705, -9.734], [-7.541, 6.696, -9.737], [0.008, 0.81, -9.707], [-7.561, 3.61, -9.811], [-5.055, 6.268, -9.702], [-3.778, 1.248, -8.942], [-1.259, 3.825, -8.939], [-1.259, 1.17, -8.916], [1.248, 3.844, -8.942], [-8.79, 3.711, -8.93], [-6.332, 3.787, -8.916], [-3.767, 6.317, -8.904], [-3.782, 3.81, -8.88], [-6.311, 6.326, -8.854], [-1.246, 2.5, -8.077], [1.25, 2.516, -8.098], [-3.768, 2.513, -8.028], [-6.342, 5.044, -8.018], [-1.31, 5.046, -7.996], [-3.756, 5.057, -7.999], [-6.286, 2.525, -8.004], [1.248, 5.026, -7.952], [-8.784, 2.511, -7.947], [0.002, 2.512, -7.171], [-2.514, 2.513, -7.152], [-7.579, 5.037, -7.141], [-5.043, 5.045, -7.132], [-5.032, 2.519, -7.123], [-0.02, 5.037, -7.109], [-2.526, 5.044, -7.098], [-0.002, -0.003, -7.087], [-7.54, 2.52, -7.096], [-2.517, 3.77, -6.236], [-5.034, 3.783, -6.239], [-0.012, 3.769, -6.244], [-2.521, 1.262, -6.234], [0.0, 1.265, -6.236], [-7.556, 3.782, -6.23], [-5.033, 6.292, -6.223], [-7.556, 6.287, -6.227], [-5.037, 1.268, -6.22], [-1.262, 3.77, -5.345], [-3.779, 3.777, -5.345], [-1.261, 1.26, -5.344], [-8.814, 3.78, -5.343], [1.254, 3.766, -5.35], [-6.295, 3.786, -5.344], [-3.779, 6.298, -5.333], [-3.778, 1.268, -5.339], [-6.295, 6.289, -5.337], [-1.26, 2.516, -4.453], [1.257, 5.029, -4.457], [-3.776, 2.522, -4.45], [-3.773, 5.037, -4.451], [-1.256, 5.038, -4.455], [-6.295, 2.524, -4.451], [1.257, 2.516, -4.451], [-8.814, 2.517, -4.451], [-6.292, 5.036, -4.448], [-7.553, 2.518, -3.561], [-7.553, 5.036, -3.561], [-5.036, 2.518, -3.561], [-5.036, 5.036, -3.561], [-2.518, 2.518, -3.561], [-2.518, 5.036, -3.561], [0.0, 0.0, -3.561], [0.0, 2.518, -3.561], [0.0, 5.036, -3.561], [-7.553, 3.777, -2.67], [-7.553, 6.294, -2.67], [-5.036, 3.777, -2.67], [-5.036, 6.294, -2.67], [-2.518, 3.777, -2.67], [-5.036, 1.259, -2.67], [0.0, 1.259, -2.67], [0.0, 3.777, -2.67], [-2.518, 1.259, -2.67], [-3.777, 6.294, -1.78], [-6.294, 3.777, -1.78], [-3.777, 1.259, -1.78], [-3.777, 3.777, -1.78], [-1.259, 1.259, -1.78], [-1.259, 3.777, -1.78], [-6.294, 6.294, -1.78], [-8.812, 3.777, -1.78], [1.259, 3.777, -1.78], [-6.294, 2.518, -0.89], [-6.294, 5.036, -0.89], [-3.777, 2.518, -0.89], [-3.777, 5.036, -0.89], [-1.259, 2.518, -0.89], [-1.259, 5.036, -0.89], [-8.812, 2.518, -0.89], [1.259, 2.518, -0.89], [1.259, 5.036, -0.89], [-2.518, 5.036, 0.0], [-5.036, 2.518, 0.0], [0.0, 5.036, 0.0], [-2.518, 2.518, 0.0], [0.0, 0.0, 0.0], [0.0, 2.518, 0.0], [-5.036, 5.036, 0.0], [-7.553, 2.518, 0.0], [-7.553, 5.036, 0.0], [-2.518, 6.294, 0.89], [-5.036, 3.777, 0.89], [-2.518, 1.259, 0.89], [-2.518, 3.777, 0.89], [0.0, 1.259, 0.89], [0.0, 3.777, 0.89], [-5.036, 6.294, 0.89], [-7.553, 3.777, 0.89], [-7.553, 6.294, 0.89], [-1.259, 3.777, 1.78], [-3.777, 1.259, 1.78], [1.259, 3.777, 1.78], [-1.259, 1.259, 1.78], [-6.294, 6.294, 1.78], [-8.812, 3.777, 1.78], [-3.777, 3.777, 1.78], [-3.777, 6.294, 1.78], [-6.294, 3.777, 1.78], [-1.259, 5.036, 2.67], [-3.777, 2.518, 2.67], [1.259, 5.036, 2.67], [-1.259, 2.518, 2.67], [-8.812, 2.518, 2.67], [1.259, 2.518, 2.67], [-3.777, 5.036, 2.67], [-6.294, 2.518, 2.67], [-6.294, 5.036, 2.67], [0.0, 2.518, 3.561], [0.0, 5.036, 3.561], [-7.553, 5.036, 3.561], [0.0, 0.0, 3.561], [-5.036, 5.036, 3.561], [-7.553, 2.518, 3.561], [-2.518, 2.518, 3.561], [-2.518, 5.036, 3.561], [-5.036, 2.518, 3.561], [-5.035, 6.296, 4.437], [-5.036, 3.778, 4.435], [-2.516, 1.254, 4.452], [-2.519, 6.291, 4.437], [-2.517, 3.771, 4.443], [-7.555, 3.789, 4.449], [0.002, 3.77, 4.464], [-7.553, 6.304, 4.469], [0.002, 1.255, 4.471], [-3.78, 6.279, 5.31], [-6.295, 3.79, 5.306], [-3.78, 3.766, 5.323], [-3.779, 1.268, 5.324], [-1.262, 3.767, 5.334], [-6.282, 6.311, 5.338], [-1.266, 1.232, 5.364], [-8.803, 3.794, 5.379], [1.259, 3.778, 5.398], [-6.292, 2.511, 6.148], [-1.266, 5.056, 6.189], [-6.281, 5.064, 6.2], [-3.782, 4.991, 6.21], [-1.282, 2.469, 6.218], [-3.794, 2.54, 6.236], [-8.776, 2.543, 6.252], [1.245, 5.015, 6.32], [1.277, 2.537, 6.323], [-2.514, 5.02, 7.055], [-5.095, 2.523, 7.066], [-5.042, 5.01, 7.088], [-7.466, 2.545, 7.105], [-2.536, 2.52, 7.125], [-0.081, 2.521, 7.181], [-10.024, 2.512, 7.181], [-0.093, 5.031, 7.2], [-7.454, 5.029, 7.206], [-2.584, 6.286, 7.876], [-2.191, 3.791, 7.931], [-4.914, 6.285, 7.89], [-5.476, 3.748, 7.965], [-7.056, 3.773, 8.007], [0.119, 1.265, 7.985], [-0.55, 3.761, 8.018], [-2.738, 1.288, 8.05], [-7.356, 6.308, 8.105], [-3.741, 6.235, 8.686], [-4.007, 1.309, 8.719], [-5.981, 6.34, 8.757], [0.597, 1.292, 9.097], [-8.147, 6.343, 9.131], [-1.894, 1.276, 9.123], [-2.699, 3.802, 9.192], [-5.112, 3.714, 9.304], [-0.36, 3.634, 9.375], [-6.748, 3.917, 10.512], [-1.718, 2.718, 10.672], [-0.069, 5.139, 10.78], [-5.437, 6.437, 10.905], [-7.991, 6.224, 11.125], [-9.293, 3.734, 11.15], [-3.006, 5.052, 11.197], [-4.332, 2.626, 11.196], [0.027, 3.355, 12.743], [-1.22, 0.789, 12.866], [-5.038, 4.595, 12.738], [-6.328, 2.042, 12.828], [-7.656, 4.439, 13.107], [-2.637, 3.206, 13.134], [-1.356, 5.801, 13.027], [-6.416, 7.077, 13.202], [0.416, 1.526, 14.885], [-3.362, 5.294, 14.841], [-4.627, 2.752, 14.874], [1.668, 4.02, 14.857], [-0.988, 3.94, 15.2], [-7.27, 2.67, 15.244], [-2.254, 1.444, 15.234], [-6.016, 5.166, 15.219], [-2.98, 3.483, 16.907], [-6.762, 7.236, 16.924], [-8.002, 4.722, 16.93], [-1.717, 5.968, 16.919], [-4.375, 5.876, 17.276], [-0.614, 2.14, 17.275], [-5.629, 3.39, 17.287], [0.664, 4.616, 17.276], [-6.383, 5.444, 18.976], [-2.595, 1.643, 18.974], [-1.345, 4.177, 19.007], [-7.617, 2.884, 18.99], [-0.226, 0.318, 19.318], [-3.99, 4.086, 19.34], [1.026, 2.784, 19.33], [-5.246, 1.542, 19.36]]}}, {"contact_face": "(11-21)", "contact_strains_percent": [5.7, -2.8], "area_angstrom2": 50.7, "formula": "C136Ir36Mo12O16", "electron_barrier_eV": 3.28, "hole_barrier_eV": 2.02, "interface_energy_J_per_m2": 0.3, "rough_electron_barriers_at_the_semiconductors_upper_and_lower_faces_from_the_field_in_its_middle_eV": [3.2, 3.35], "k_mesh": [4, 4, 1], "largest_force_eV_per_angstrom": 0.326, "relaxation_settled": true, "thickest_mixed_layer_angstrom": 0.0, "contact_atoms": 48, "contact_atoms_over_3.6_angstrom_from_the_semiconductors": 40, "structure_from_the_learned_potential": {"lattice_angstrom": [[5.035, 5.035, 0.0], [-5.035, 5.035, 0.0], [0.172, -1.006, 32.854]], "species": ["Ir", "Ir", "Ir", "Mo", "Ir", "Ir", "Ir", "Mo", "Ir", "Ir", "Ir", "Mo", "O", "O", "O", "O", "O", "O", "O", "O", "C", "C", "C", "C", "C", "C", "C", "C", "C", "C", "C", "C", "C", "C", "C", "C", "C", "C", "C", "C", "C", "C", "C", "C", "C", "C", "C", "C", "C", "C", "C", "C", "C", "C", "C", "C", "C", "C", "C", "C", "C", "C", "C", "C", "C", "C", "C", "C", "C", "C", "C", "C", "C", "C", "C", "C", "C", "C", "C", "C", "C", "C", "C", "C", "C", "C", "C", "C", "C", "C", "C", "C", "C", "C", "C", "C", "C", "C", "C", "C", "C", "C", "C", "C", "C", "C", "C", "C", "C", "C", "C", "C", "C", "C", "C", "C", "C", "C", "C", "C", "C", "C", "C", "C", "C", "C", "C", "C", "C", "C", "C", "C", "C", "C", "C", "C", "C", "C", "C", "C", "C", "C", "C", "C", "C", "C", "C", "C", "C", "C", "C", "C", "C", "C", "C", "C", "O", "O", "O", "O", "O", "O", "O", "O", "Mo", "Ir", "Ir", "Ir", "Mo", "Ir", "Ir", "Ir", "Ir", "Mo", "Ir", "Ir", "Ir", "Mo", "Ir", "Ir", "Ir", "Ir", "Mo", "Ir", "Ir", "Mo", "Ir", "Ir", "Ir", "Ir", "Mo", "Ir", "Ir", "Mo", "Ir", "Ir", "Ir", "Ir", "Mo", "Ir"], "cartesian_positions_angstrom": [[-0.978, 3.61, -12.324], [-1.846, 6.122, -12.346], [3.13, 6.133, -12.297], [-1.004, 8.667, -12.249], [0.623, 6.779, -11.186], [-3.549, 4.279, -11.177], [1.494, 4.284, -11.146], [0.674, 1.774, -11.14], [-1.853, 7.476, -10.142], [-1.713, 2.476, -10.108], [4.004, 5.008, -9.967], [-1.092, 4.984, -9.919], [2.573, 5.061, -8.43], [-2.406, 5.044, -8.404], [0.018, 5.016, -8.344], [-4.922, 5.011, -8.336], [-1.321, 7.558, -7.927], [-1.325, 2.537, -7.929], [1.235, 7.564, -7.866], [1.236, 2.514, -7.884], [2.971, 5.039, -7.132], [4.621, 5.033, -7.093], [-2.078, 5.037, -7.096], [2.506, 7.558, -7.071], [-2.526, 7.552, -7.072], [0.033, 7.556, -7.063], [0.04, 2.516, -7.076], [-0.408, 5.031, -7.058], [2.559, 3.783, -6.247], [2.561, 6.29, -6.244], [-2.484, 3.788, -6.238], [-0.047, 1.256, -6.238], [-0.043, 8.821, -6.231], [-2.478, 6.286, -6.241], [-0.04, 3.774, -6.23], [-0.038, 6.286, -6.229], [1.264, 6.26, -5.374], [1.262, 3.803, -5.38], [-3.778, 3.81, -5.375], [-3.776, 6.266, -5.383], [-1.259, 1.288, -5.304], [-1.26, 8.79, -5.302], [-1.263, 3.744, -5.302], [-1.26, 6.323, -5.301], [1.261, 2.517, -4.478], [1.261, 7.554, -4.478], [1.26, 5.029, -4.458], [-3.778, 5.039, -4.458], [3.776, 5.041, -4.436], [-1.26, 5.033, -4.438], [-1.26, 2.516, -4.416], [-1.261, 7.555, -4.42], [0.0, 0.0, -3.561], [0.0, 2.518, -3.561], [-2.518, 2.518, -3.561], [-2.518, 5.036, -3.561], [2.518, 2.518, -3.561], [2.518, 5.036, -3.561], [0.0, 5.036, -3.561], [0.0, 7.553, -3.561], [0.0, 1.259, -2.67], [0.0, 3.777, -2.67], [-2.518, 3.777, -2.67], [-2.518, 6.294, -2.67], [2.518, 3.777, -2.67], [2.518, 6.294, -2.67], [0.0, 6.294, -2.67], [0.0, 8.812, -2.67], [-3.777, 3.777, -1.78], [1.259, 1.259, -1.78], [-1.259, 1.259, -1.78], [-1.259, 3.777, -1.78], [-1.259, 6.294, -1.78], [3.777, 3.777, -1.78], [1.259, 3.777, -1.78], [1.259, 6.294, -1.78], [-3.777, 5.036, -0.89], [1.259, 2.518, -0.89], [-1.259, 2.518, -0.89], [-1.259, 5.036, -0.89], [-1.259, 7.553, -0.89], [3.777, 5.036, -0.89], [1.259, 5.036, -0.89], [1.259, 7.553, -0.89], [-2.518, 2.518, 0.0], [-2.518, 5.036, 0.0], [0.0, 0.0, 0.0], [0.0, 2.518, 0.0], [0.0, 5.036, 0.0], [0.0, 7.553, 0.0], [2.518, 2.518, 0.0], [2.518, 5.036, 0.0], [-2.518, 3.777, 0.89], [-2.518, 6.294, 0.89], [0.0, 1.259, 0.89], [0.0, 3.777, 0.89], [0.0, 6.294, 0.89], [0.0, 8.812, 0.89], [2.518, 3.777, 0.89], [2.518, 6.294, 0.89], [-1.259, 1.259, 1.78], [-1.259, 3.777, 1.78], [-3.777, 3.777, 1.78], [1.259, 1.259, 1.78], [1.259, 3.777, 1.78], [1.259, 6.294, 1.78], [-1.259, 6.294, 1.78], [3.777, 3.777, 1.78], [-1.259, 2.518, 2.67], [-1.259, 5.036, 2.67], [-3.777, 5.036, 2.67], [1.259, 2.518, 2.67], [1.259, 5.036, 2.67], [1.259, 7.553, 2.67], [-1.259, 7.553, 2.67], [3.777, 5.036, 2.67], [0.0, 0.0, 3.561], [0.0, 2.518, 3.561], [-2.518, 2.518, 3.561], [-2.518, 5.036, 3.561], [2.518, 2.518, 3.561], [2.518, 5.036, 3.561], [0.0, 5.036, 3.561], [0.0, 7.553, 3.561], [-2.513, 3.78, 4.432], [-0.004, 8.811, 4.435], [2.514, 3.776, 4.43], [0.001, 3.778, 4.45], [0.003, 1.254, 4.454], [2.514, 6.292, 4.464], [-0.002, 6.296, 4.458], [-2.52, 6.297, 4.457], [-3.745, 3.775, 5.3], [3.744, 3.776, 5.305], [1.257, 3.775, 5.332], [-1.257, 3.779, 5.335], [1.241, 6.312, 5.363], [3.787, 6.276, 5.353], [1.251, 1.243, 5.35], [-1.25, 6.314, 5.357], [1.265, 7.598, 6.237], [-3.779, 4.997, 6.224], [3.78, 4.993, 6.238], [-1.256, 7.597, 6.239], [-1.262, 2.514, 6.238], [1.261, 5.04, 6.249], [1.264, 2.512, 6.236], [-1.261, 5.053, 6.253], [-0.001, 2.506, 7.07], [0.01, 9.64, 7.078], [2.52, 5.013, 7.086], [2.515, 7.567, 7.093], [2.519, 2.541, 7.089], [-2.525, 5.038, 7.084], [0.004, 5.034, 7.101], [0.009, 7.989, 7.09], [2.499, 3.778, 7.912], [-2.507, 6.312, 7.941], [-2.514, 3.793, 7.919], [2.516, 6.284, 7.923], [-0.026, 2.455, 8.281], [-0.046, 5.007, 8.322], [-4.994, 5.007, 8.37], [0.043, 7.608, 8.393], [0.65, 8.87, 9.873], [-3.36, 6.337, 10.166], [0.804, 3.904, 10.196], [1.889, 6.435, 10.237], [-0.816, 2.038, 11.204], [3.523, 4.517, 11.176], [-0.79, 7.044, 11.237], [-1.735, 4.534, 11.231], [1.77, 2.745, 12.344], [0.828, 5.238, 12.347], [-4.189, 5.255, 12.389], [1.633, 7.745, 12.428], [-1.686, 5.908, 13.554], [-0.822, 8.432, 13.5], [-0.823, 3.394, 13.526], [3.374, 5.925, 13.535], [-3.346, 4.128, 14.712], [0.826, 6.65, 14.748], [0.866, 1.611, 14.709], [1.69, 4.129, 14.7], [-1.68, 2.296, 15.856], [-0.838, 4.821, 15.882], [4.22, 4.822, 15.879], [-1.676, 7.34, 15.862], [1.691, 5.536, 17.057], [0.826, 3.021, 17.033], [0.854, 8.058, 17.04], [-3.343, 5.546, 17.067], [3.351, 3.711, 18.212], [-0.844, 1.195, 18.193], [-0.814, 6.237, 18.192], [-1.666, 3.716, 18.202], [1.66, 1.914, 19.377], [-4.215, 4.445, 19.395], [0.854, 4.449, 19.408], [1.691, 6.973, 19.362]]}, "structure_relaxed_in_r2scan": {"lattice_angstrom": [[5.035, 5.035, 0.0], [-5.035, 5.035, 0.0], [0.006, -1.01, 32.711]], "species": ["Ir", "Ir", "Ir", "Mo", "Ir", "Ir", "Ir", "Mo", "Ir", "Ir", "Ir", "Mo", "O", "O", "O", "O", "O", "O", "O", "O", "C", "C", "C", "C", "C", "C", "C", "C", "C", "C", "C", "C", "C", "C", "C", "C", "C", "C", "C", "C", "C", "C", "C", "C", "C", "C", "C", "C", "C", "C", "C", "C", "C", "C", "C", "C", "C", "C", "C", "C", "C", "C", "C", "C", "C", "C", "C", "C", "C", "C", "C", "C", "C", "C", "C", "C", "C", "C", "C", "C", "C", "C", "C", "C", "C", "C", "C", "C", "C", "C", "C", "C", "C", "C", "C", "C", "C", "C", "C", "C", "C", "C", "C", "C", "C", "C", "C", "C", "C", "C", "C", "C", "C", "C", "C", "C", "C", "C", "C", "C", "C", "C", "C", "C", "C", "C", "C", "C", "C", "C", "C", "C", "C", "C", "C", "C", "C", "C", "C", "C", "C", "C", "C", "C", "C", "C", "C", "C", "C", "C", "C", "C", "C", "C", "C", "C", "O", "O", "O", "O", "O", "O", "O", "O", "Mo", "Ir", "Ir", "Ir", "Mo", "Ir", "Ir", "Ir", "Ir", "Mo", "Ir", "Ir", "Ir", "Mo", "Ir", "Ir", "Ir", "Ir", "Mo", "Ir", "Ir", "Mo", "Ir", "Ir", "Ir", "Ir", "Mo", "Ir", "Ir", "Mo", "Ir", "Ir", "Ir", "Ir", "Mo", "Ir"], "cartesian_positions_angstrom": [[-0.991, 3.608, -12.364], [-1.84, 6.116, -12.396], [3.088, 6.135, -12.305], [-1.016, 8.661, -12.267], [0.605, 6.804, -11.206], [-3.526, 4.32, -11.237], [1.406, 4.332, -11.186], [0.667, 1.795, -11.131], [-1.909, 7.495, -10.205], [-1.72, 2.498, -10.147], [4.064, 4.993, -9.975], [-1.106, 5.023, -9.936], [2.592, 5.058, -8.45], [-2.399, 5.052, -8.409], [0.017, 5.036, -8.354], [-4.911, 4.993, -8.332], [-1.306, 7.559, -7.924], [-1.316, 2.522, -7.932], [1.241, 7.549, -7.869], [1.241, 2.511, -7.877], [2.979, 5.04, -7.15], [4.631, 5.028, -7.09], [-2.064, 5.04, -7.104], [2.499, 7.554, -7.07], [-2.518, 7.555, -7.068], [0.017, 7.554, -7.074], [0.025, 2.516, -7.077], [-0.409, 5.035, -7.072], [2.556, 3.789, -6.254], [2.562, 6.286, -6.25], [-2.48, 3.786, -6.246], [-0.039, 1.254, -6.237], [-0.04, 8.816, -6.227], [-2.477, 6.288, -6.241], [-0.041, 3.779, -6.234], [-0.036, 6.289, -6.232], [1.265, 6.267, -5.382], [1.261, 3.803, -5.385], [-3.772, 3.804, -5.378], [-3.773, 6.27, -5.38], [-1.26, 1.286, -5.305], [-1.264, 8.785, -5.306], [-1.263, 3.751, -5.302], [-1.258, 6.325, -5.301], [1.261, 2.521, -4.478], [1.261, 7.552, -4.478], [1.26, 5.035, -4.468], [-3.778, 5.037, -4.465], [3.776, 5.035, -4.441], [-1.259, 5.038, -4.438], [-1.26, 2.519, -4.422], [-1.261, 7.555, -4.42], [0.0, 0.0, -3.561], [0.0, 2.518, -3.561], [-2.518, 2.518, -3.561], [-2.518, 5.036, -3.561], [2.518, 2.518, -3.561], [2.518, 5.036, -3.561], [0.0, 5.036, -3.561], [0.0, 7.553, -3.561], [0.0, 1.259, -2.67], [0.0, 3.777, -2.67], [-2.518, 3.777, -2.67], [-2.518, 6.294, -2.67], [2.518, 3.777, -2.67], [2.518, 6.294, -2.67], [0.0, 6.294, -2.67], [0.0, 8.812, -2.67], [-3.777, 3.777, -1.78], [1.259, 1.259, -1.78], [-1.259, 1.259, -1.78], [-1.259, 3.777, -1.78], [-1.259, 6.294, -1.78], [3.777, 3.777, -1.78], [1.259, 3.777, -1.78], [1.259, 6.294, -1.78], [-3.777, 5.036, -0.89], [1.259, 2.518, -0.89], [-1.259, 2.518, -0.89], [-1.259, 5.036, -0.89], [-1.259, 7.553, -0.89], [3.777, 5.036, -0.89], [1.259, 5.036, -0.89], [1.259, 7.553, -0.89], [-2.518, 2.518, 0.0], [-2.518, 5.036, 0.0], [0.0, 0.0, 0.0], [0.0, 2.518, 0.0], [0.0, 5.036, 0.0], [0.0, 7.553, 0.0], [2.518, 2.518, 0.0], [2.518, 5.036, 0.0], [-2.518, 3.777, 0.89], [-2.518, 6.294, 0.89], [0.0, 1.259, 0.89], [0.0, 3.777, 0.89], [0.0, 6.294, 0.89], [0.0, 8.812, 0.89], [2.518, 3.777, 0.89], [2.518, 6.294, 0.89], [-1.259, 1.259, 1.78], [-1.259, 3.777, 1.78], [-3.777, 3.777, 1.78], [1.259, 1.259, 1.78], [1.259, 3.777, 1.78], [1.259, 6.294, 1.78], [-1.259, 6.294, 1.78], [3.777, 3.777, 1.78], [-1.259, 2.518, 2.67], [-1.259, 5.036, 2.67], [-3.777, 5.036, 2.67], [1.259, 2.518, 2.67], [1.259, 5.036, 2.67], [1.259, 7.553, 2.67], [-1.259, 7.553, 2.67], [3.777, 5.036, 2.67], [0.0, 0.0, 3.561], [0.0, 2.518, 3.561], [-2.518, 2.518, 3.561], [-2.518, 5.036, 3.561], [2.518, 2.518, 3.561], [2.518, 5.036, 3.561], [0.0, 5.036, 3.561], [0.0, 7.553, 3.561], [-2.514, 3.779, 4.424], [-0.004, 8.812, 4.442], [2.518, 3.776, 4.419], [-0.003, 3.779, 4.441], [-0.002, 1.259, 4.461], [2.522, 6.291, 4.478], [0.005, 6.293, 4.472], [-2.516, 6.296, 4.481], [-3.745, 3.785, 5.297], [3.744, 3.778, 5.31], [1.286, 3.777, 5.311], [-1.282, 3.783, 5.314], [1.242, 6.296, 5.383], [3.806, 6.298, 5.387], [1.233, 1.262, 5.378], [-1.232, 6.294, 5.388], [1.258, 7.598, 6.224], [-3.774, 5.004, 6.232], [3.793, 5.003, 6.252], [-1.245, 7.591, 6.248], [-1.253, 2.561, 6.247], [1.258, 4.999, 6.248], [1.254, 2.553, 6.252], [-1.251, 5.002, 6.26], [-0.006, 2.932, 7.124], [0.025, 9.638, 7.08], [2.523, 5.006, 7.082], [2.512, 7.567, 7.081], [2.523, 2.544, 7.084], [-2.521, 5.009, 7.09], [0.01, 4.612, 7.121], [0.017, 7.988, 7.077], [2.546, 3.771, 7.917], [-2.516, 6.299, 7.932], [-2.552, 3.776, 7.935], [2.514, 6.287, 7.906], [-0.066, 2.491, 8.396], [0.002, 5.056, 8.39], [-4.982, 4.994, 8.378], [0.037, 7.591, 8.364], [0.603, 8.79, 9.855], [-3.543, 6.284, 10.02], [0.583, 3.851, 9.934], [1.674, 6.336, 10.155], [-1.004, 2.001, 11.068], [3.366, 4.454, 11.118], [-0.983, 6.996, 11.176], [-1.967, 4.482, 11.17], [1.596, 2.697, 12.214], [0.655, 5.17, 12.2], [-4.357, 5.215, 12.27], [1.449, 7.679, 12.334], [-1.883, 5.847, 13.466], [-0.991, 8.395, 13.395], [-0.969, 3.352, 13.408], [3.214, 5.892, 13.407], [-3.55, 4.09, 14.6], [0.641, 6.614, 14.636], [0.689, 1.588, 14.573], [1.51, 4.102, 14.559], [-1.853, 2.271, 15.724], [-1.006, 4.8, 15.737], [4.059, 4.795, 15.757], [-1.87, 7.322, 15.735], [1.542, 5.495, 16.915], [0.642, 2.984, 16.879], [0.68, 8.022, 16.907], [-3.509, 5.515, 16.916], [3.208, 3.682, 18.074], [-1.025, 1.166, 18.065], [-0.961, 6.208, 18.03], [-1.816, 3.701, 18.033], [1.505, 1.903, 19.224], [-4.411, 4.443, 19.235], [0.682, 4.43, 19.27], [1.532, 6.985, 19.187]]}}], "run_times": ["structure search with the learned potential PET-MAD, 2 runs (200 to 263 atoms): 949 to 1,865 s each on 16 vCPUs (AMD EPYC, Intel Xeon).", "r²SCAN relaxation in our DFT code, 2 runs (200 to 263 atoms): 392 to 764 s each on 16 vCPUs (AMD EPYC, Intel Xeon).", "r²SCAN single point in our DFT code, 2 runs (200 to 263 atoms): 684 to 3,094 s each on 16 vCPUs (AMD EPYC)."]}